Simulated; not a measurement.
{"formula": "Ca2Au4Al3Ge", "space_group": "P-4m2", "property": "Mössbauer parameters", "of": {"nucleus": "197Au"}, "method": {"name": "r²SCAN", "program": "dft", "known_error": "Those of linear gold(I) were 11 to 38% too small, and those of square-planar gold(III) up to 1.9 mm/s off, most of all where the measured one is near zero."}, "notes": ["Spin–orbit coupling is left out, which can move the gradients at and beside Au. In our tests it moved some heavy elements' by next to nothing, and Bi's in Bi₂Se₃ by over half.", "Where the asymmetry is near 1, the signs and Vzz's axis say little.", "The line was fitted to shifts from −1.47 to +2.45 mm/s, so one outside that range may be further off."], "caution": "Some of these results are doubtful; see the notes after them.", "values": {"sites": {"Au1": {"isomer_shift_mm_per_s": null, "quadrupole_splitting_mm_per_s": 0.1}, "Au2": {"isomer_shift_mm_per_s": null, "quadrupole_splitting_mm_per_s": 0.31, "Vzz_1e21_V_per_m2": 2.91, "asymmetry": 0, "Vzz_axis": "along c"}, "Au3": {"isomer_shift_mm_per_s": null, "quadrupole_splitting_mm_per_s": 0.41, "Vzz_1e21_V_per_m2": 3.41, "asymmetry": 0.94, "Vzz_axis": "at right angles to c"}}}, "structure": {"cell": {"a": 4.358, "c": 10.621}, "sites": [["Ca", "2g", 0, 0.5, 0.2499], ["Au", "1a", 0, 0, 0], ["Au", "1b", 0.5, 0.5, 0], ["Au", "2g", 0, 0.5, 0.6379], ["Al", "1c", 0.5, 0.5, 0.5], ["Al", "2g", 0, 0.5, 0.8731], ["Ge", "1d", 0, 0, 0.5]], "relaxed_in": "r²SCAN", "starting_structure": "a calculated one from the Alexandria database"}, "ground_state": {"method": "r²SCAN", "program": "dft", "energy_above_hull_meV_per_atom": 61, "magnetic_order": "none"}, "notes_on_the_results": {"notes": ["The parameters are for atoms at rest. Velocities are for the γ ray of 77.3 keV. The splitting has the sign of eQVzz, for the ground level's tabulated quadrupole moment Q of +547 mb (Stone, IAEA, INDC(NDS)-0833, 2021). A site's number counts its element's sites in the structure's order.", "At Au1 the isomer shift comes out as +4.48 mm/s.", "At Au1, a coarser mesh of k-points changes the quadrupole splitting by 0.06 mm/s.", "So its gradient, in 10²¹ V/m², isn't given as a value: Vzz = +0.95 along c and η = 0.", "At Au2 the isomer shift comes out as +4.48 mm/s.", "At Au2, a coarser mesh of k-points changes the quadrupole splitting by 0.05 mm/s.", "At Au3 the isomer shift comes out as +5.01 mm/s.", "At Au3, a coarser mesh of k-points changes the quadrupole splitting by 0.06 mm/s.", "By Löwdin's projections in the DFT code, Au1's d orbitals hold 9.61 electrons, and dxy + dx²−y² − (dxz + dyz)/2 − dz² is 0.00, with z along the axis of Vzz; Au2's d orbitals hold 9.61 electrons, and dxy + dx²−y² − (dxz + dyz)/2 − dz² is 0.00, with z along the axis of Vzz; Au3's d orbitals hold 9.56 electrons, and dxy + dx²−y² − (dxz + dyz)/2 − dz² is +0.01, with z along the axis of Vzz. These counts move charge from anions to cations, so they compare only between sites with like neighbours, and to about 0.03 electron. A positive imbalance makes Vzz more positive, but uneven p orbitals, which aren't counted, often outweigh it.", "The isomer shift is against a source in Pt, from the density at the nucleus by a straight line that is fitted to the measured shifts of 12 sites. It misses those by nearly a fifth of their range, so the shift isn't given as a value."]}, "run_times": {"this_property": ["r²SCAN single point with electric field gradients (10 atoms, 1,960 k-points): 82 s on 4 vCPUs (Intel Xeon).", "r²SCAN single point with electric field gradients on a coarser k-mesh as a check (10 atoms, 968 k-points): 2.4 min on 4 vCPUs (Intel Xeon).", "r²SCAN single point (10 atoms, 432 k-points): 30 s on 4 vCPUs (AMD EPYC).", "Together these used 17 vCPU-minutes."]}}